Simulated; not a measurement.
{"formula": "MoIr2Si3", "space_group": "Pmc2_1", "property": "Mössbauer parameters", "of": {"nucleus": "193Ir"}, "method": {"name": "r²SCAN", "program": "dft", "known_error": "These runs use's own PAW data, which differ from the ground state's."}, "notes": ["Spin–orbit coupling is left out, which can move the gradients at and beside Ir. In our tests it moved some heavy elements' by next to nothing, and Bi's in Bi₂Se₃ by over half."], "values": {"sites": {"Ir1": {"isomer_shift_mm_per_s": 0.06, "quadrupole_splitting_mm_per_s": 2.74, "Vzz_1e21_V_per_m2": 17.3, "asymmetry": 0.38, "Vzz_axis": "along a"}, "Ir2": {"isomer_shift_mm_per_s": -0.06, "quadrupole_splitting_mm_per_s": 3.63, "Vzz_1e21_V_per_m2": 22.9, "asymmetry": 0.42, "Vzz_axis": "along a"}}, "mean_isomer_shift_mm_per_s": 0.0}, "structure": {"cell": {"a": 3.433, "b": 9.272, "c": 5.45}, "sites": [["Mo", "2a", 0, 0.1028, 0], ["Ir", "2a", 0, 0.2159, 0.4951], ["Ir", "2b", 0.5, 0.4757, 0.4967], ["Si", "2a", 0, 0.3787, 0.8286], ["Si", "2b", 0.5, 0.0689, 0.6634], ["Si", "2b", 0.5, 0.284, 0.1797]], "relaxed_in": "r²SCAN", "starting_structure": "a calculated one from the Alexandria database"}, "ground_state": {"method": "r²SCAN", "program": "dft", "energy_above_hull_meV_per_atom": 105, "magnetic_order": "none"}, "notes_on_the_results": {"notes": ["The parameters are for atoms at rest. Velocities are for the γ ray of 73 keV. The splitting has the sign of eQVzz, for the ground level's tabulated quadrupole moment Q of +751 mb (Stone, IAEA, INDC(NDS)-0833, 2021). A site's number counts its element's sites in the structure's order.", "By Löwdin's projections in the DFT code, Ir1's d orbitals hold 8.10 electrons, and dxy + dx²−y² − (dxz + dyz)/2 − dz² is −0.09, with z along the axis of Vzz; Ir2's d orbitals hold 8.08 electrons, and dxy + dx²−y² − (dxz + dyz)/2 − dz² is −0.10, with z along the axis of Vzz. These counts move charge from anions to cations, so they compare only between sites with like neighbours, and to about 0.03 electron. A positive imbalance makes Vzz more positive, but uneven p orbitals, which aren't counted, often outweigh it.", "The isomer shift is against Ir metal, from the density at the nucleus by a straight line that is fitted to the measured shifts of 7 sites. So few sites make the known error itself unsure, and five of them are complex ions, which we calculated in salts of our own choice."]}, "run_times": {"this_property": ["r²SCAN single point with electric field gradients (12 atoms, 1,040 k-points): 2.3 min on 4 vCPUs (Intel Xeon).", "r²SCAN single point with electric field gradients on a coarser k-mesh as a check (12 atoms, 504 k-points): 60 s on 4 vCPUs (Intel Xeon).", "r²SCAN single point (12 atoms, 504 k-points): 81 s on 4 vCPUs (Intel Xeon).", "Together these used 19 vCPU-minutes."]}}